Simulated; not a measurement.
{"formula": "Cs2SnAs2", "space_group": "Ibam", "property": "Bader charges", "method": {"name": "r²SCAN+rVV10, with Bader's analysis of the density", "program": "our DFT code", "known_error": "In our tests on over 100 crystals, our DFT code's and VASP's mean charges of an element differed by 0.01 e in the median, and by about 0.3 e at most, in perchlorates, where our DFT code's match a calculation with all the electrons."}, "notes": ["A Bader charge is not an oxidation state: in a salt it's usually smaller, and in an alloy it also counts how the atoms share the space.", "Our own script averages the atoms' charges, and gives any maximum of the density on a bond between two like atoms of a non-metal or metalloid to those atoms.", "The values leave out spin–orbit coupling.", "The remaining notes are on the crystal's structure and ground state.", "The gap in r²SCAN+rVV10 is typically 20 to 30% too narrow, by our tests."], "structure": {"cell": {"a": 7.707, "b": 14.698, "c": 6.932}, "sites": [["Cs", "8j", 0.1598, 0.3531, 0], ["Sn", "4a", 0, 0, 0.25], ["As", "8j", 0.1758, 0.099, 0]], "relaxed_in": "r²SCAN+rVV10", "starting_structure": "a measured one from the Crystallography Open Database"}, "values": {"mean_charges_e": {"Cs": 0.74, "Sn": 0.7, "As": -1.09}, "mean_basin_volumes_Å3": {"Cs": 42.4, "Sn": 22.9, "As": 44.1}}, "ground_state": {"method": "r²SCAN+rVV10", "program": "our DFT code", "energy_above_hull_meV_per_atom": 0, "magnetic_order": "none"}, "run_times": {"this_property": ["Our DFT code, r²SCAN+rVV10 single point with Bader charges (10 atoms, 96 k-points): 32 s on 4 vCPUs (AMD EPYC)."]}}